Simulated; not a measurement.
{"formula": "Cr2AlC", "space_group": "P6_3/mmc", "property": "dilute substitutional solute", "of": {"solute": "V"}, "method": {"name": "r²SCAN supercell, relaxed in a fixed cell and corrected for its strain", "program": "dft", "known_error": "In pure non-magnetic metals, plain r²SCAN missed 22 measured heats of solution by 0.13 eV on average and up to 0.5, 32 changes of volume by 0.6 Å³ and up to 3.8, with transition metals' the worst, and 18 bindings with a vacancy by 0.07 eV and up to 0.2, and all three heats at saturation were 0.3 to 0.7 eV too high; no compound was checked; no magnet was checked in this functional."}, "notes": ["Those differ slightly, which adds to the error of any difference between the runs, and can by itself fail a check.", "One atom of V took the place of one of Cr or Al or C in an antiferromagnetic supercell of 96 atoms that repeats every 9.9 Å, and the atoms were relaxed in the fixed cell. Each of three unlike sites was calculated.", "No site between the atoms was calculated. Each relaxation kept its starting symmetry, so a lower form with less would have been missed. Zero-point motion and the entropy of vibrations are left out.", "The remaining notes are on the crystal's structure and ground state.", "r²SCAN can give a metal moments that are too large, or that the real one lacks, and can choose the wrong order."], "caution": "The crystal's structure or ground state is in some doubt; see the notes after the results.", "structure": {"cell": {"a": 2.852, "c": 12.795}, "sites": [["Cr", "4f", "1/3", "2/3", 0.5857], ["Al", "2c", "1/3", "2/3", 0.25], ["C", "2a", 0, 0, 0]], "relaxed_in": "r²SCAN", "starting_structure": "a calculated one from the Materials Project"}, "values": {"replaces": "Cr", "heat_of_solution_from_its_element_eV": -0.87, "chemical_potential_of_the_replaced_atom_for_that_heat_from_its_element_eV": -0.06, "heat_of_solution_at_saturation_eV": 0.43, "change_of_volume_Å3_per_solute_atom": 1.3, "solute_moment_μB": 0.3}, "ground_state": {"method": "r²SCAN", "program": "dft", "energy_above_hull_meV_per_atom": 0, "magnetic_order": "antiferromagnetic"}, "notes_on_the_results": {"notes": ["Its heat of solution on Cr is −0.87 eV, counted from bcc V (space group Im-3m), so dissolving it gives off heat. That is for the growth of the host that favours the solute most, with a chemical potential, counted from the element at 0 K, of −0.06 eV for Cr, in equilibrium with elemental C and solid CrAl (structure by analogy). It would be 0.47 eV on Al and 5.89 eV on C, in the growth that favours each. So those differences aren't site preferences. In a growth in which the host is poorest in Cr, the V prefers the site of Cr to that of Al by 1.45 eV. In a growth in which the host is poorest in Al, the V prefers the site of Cr to that of Al by 1.27 eV. In a growth in which the host is poorest in C, the V prefers the site of Cr to that of Al by 1.33 eV. At saturation the heat on Cr is 0.43 eV, with chemical potentials, counted from the elements at 0 K, of −1.30 eV for V and −0.06 eV for Cr, in equilibrium with solid CrAl (structure by analogy) and solid VCr₂AlC₂ from our own calculations. That heat depends on how stable solid CrAl and solid VCr₂AlC₂ really are, for which only a predicted structure was used. The higher that is, the less dissolves.", "Relaxing moves the nearest atoms: 3 C by 0.01 Å outwards on average. By the cell's stress and the host's bulk modulus, each atom of V would swell the crystal by 1.3 Å³, or 12% of a mean atom's volume. The V has a moment of 0.31 μB. A real solute's may fluctuate or be screened, which this calculation can't show, and its size and heat depend on it. The cell has a net moment of 0.73 μB, against the solute's.", "The remaining notes are on the crystal's structure and ground state.", "In its magnetic order, a distortion strains the crystal by up to 0.2% and shifts atoms by up to 0.04 Å, which is averaged out in the structure that is given."]}, "run_times": {"this_property": ["Choice of a supercell: 2 s on 16 vCPUs (Intel Xeon).", "r²SCAN single point, 8 runs (spin-polarised): from 21 s (16 atoms, 864 k-points) to 9.2 min (96 atoms, 144 k-points) on 16 vCPUs (AMD EPYC), summing to 21 min.", "r²SCAN single point (96 atoms, 144 k-points, spin-polarised): 7.3 min on 32 vCPUs (AMD EPYC).", "r²SCAN relaxation in a fixed cell, 6 runs (96 atoms, 16 k-points, spin-polarised): from 1.8 min (4 steps) to 4.1 min (6 steps) on 16 vCPUs (AMD EPYC), summing to 17 min.", "r²SCAN single point, 3 runs (96 atoms, 16 k-points, spin-polarised): 5.1 to 9.3 min each on 16 vCPUs (AMD EPYC), summing to 22 min.", "Together these used 20 vCPU-hours.", "Its runs, timed or not, include those on the perfect crystal, but not any shared ones behind its elements' energies and its competing phases."]}}